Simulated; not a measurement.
{"formula": "CaYAl3O7", "space_group": "Cmm2", "property": "Pockels effect", "method": {"name": "r²SCAN perturbation theory for χ⁽²⁾, the Raman tensors, the Born charges and the vibrations at Γ, in a clamped cell at 0 K and at low optical frequency", "program": "The DFT code, with our own scripts for combining those by Veithen, Gonze and Ghosez's formula", "known_error": "In our tests on ten bulk crystals with gaps over 1.5 eV in r²SCAN, a main entry was typically 16% from the measured one and 0.6 to 1.3 times it, but three or four times off against films of AlN and GaN, and other entries were rougher."}, "notes": ["r is in Voigt's notation, with x, y and z along a, b and c. Symmetry gives the entries that aren't listed, and all change sign in the inverted crystal.", "Each largest value is over all polarisations of the light and directions of the field. The field's sense, which isn't given, is the one that makes r positive, and its parts' signs follow that.", "A field E changes the refractive index n by −n³rE/2.", "The remaining notes are on the crystal's structure and ground state.", "The gap in r²SCAN is typically 20 to 30% too narrow, by our tests."], "structure": {"cell": {"a": 10.866, "b": 10.878, "c": 5.042}, "sites": [["Ca", "4e", 0, 0.1599, 0], ["Y", "4d", 0.3391, 0, 0.0316], ["Al", "4c", 0.25, 0.25, 0.516], ["Al", "4d", 0.146, 0, 0.4729], ["Al", "4e", 0, 0.3562, 0.5596], ["O", "2a", 0, 0, 0.3347], ["O", "2b", 0, 0.5, 0.7177], ["O", "4d", 0.1529, 0, 0.8146], ["O", "4e", 0, 0.3688, 0.2163], ["O", "8f", 0.1248, 0.2863, 0.7169], ["O", "8f", 0.2214, 0.1225, 0.3118]], "relaxed_in": "r²SCAN", "starting_structure": "a calculated one from the Alexandria database"}, "values": {"largest_r_pm_per_V": 0.61, "largest_n3r_pm_per_V": 3.33, "largest_n3r_over_the_permittivity_along_the_field_pm_per_V": 0.33, "of_the_largest_r": {"light_polarised": "at θ = 42° from z and φ = 0° from x", "field": "at θ = 53° from z and φ = 0° from x", "electrons_part_pm_per_V": 0.11, "ions_part_pm_per_V": 0.5, "clamped_permittivity_along_the_field": 11.8, "vibrations_that_give_most": [{"frequency_cm-1": 245, "part_pm_per_V": 0.24, "kinetic_energy": "51% on O and 41% on Y"}, {"frequency_cm-1": 212, "part_pm_per_V": 0.2, "kinetic_energy": "39% on O, 28% on Y and 25% on Ca"}]}, "of_the_largest_n3r_over_the_permittivity": {"light_polarised": "at θ = 38° from z and φ = 0° from x", "field": "at θ = 24° from z and φ = 0° from x", "refractive_index": 1.755, "r_pm_per_V": 0.54, "electrons_part_pm_per_V": 0.09, "ions_part_pm_per_V": 0.45, "clamped_permittivity_along_the_field": 8.78, "vibrations_that_give_most": [{"frequency_cm-1": 212, "part_pm_per_V": 0.31, "kinetic_energy": "39% on O, 28% on Y and 25% on Ca"}]}, "r_pm_per_V": {"r51": 0.49, "r33": 0.43, "r42": -0.4, "r13": 0.29, "r23": 0.07}, "electrons_parts_pm_per_V": {"r51": 0.1, "r33": 0.03, "r42": -0.14, "r13": 0.09, "r23": -0.14}, "ions_parts_pm_per_V": {"r51": 0.4, "r33": 0.39, "r42": -0.27, "r13": 0.2, "r23": 0.21}, "refractive_indices_for_light_polarised": {"along a": 1.771, "along b": 1.742, "along c": 1.746}}, "ground_state": {"method": "r²SCAN", "program": "dft", "energy_above_hull_meV_per_atom": 34, "magnetic_order": "none"}, "notes_on_the_results": {"notes": ["The electrons' response keeps r²SCAN's own gap, which is about 5.0 eV on its k-mesh, though a mesh can miss the band edges. The cell is clamped, as above its acoustic resonances, so the part that a piezoelectric strain adds is left out.", "The product n³r is largest for about the same light and field as r."]}, "run_times": {"this_property": ["r²SCAN DFPT Raman tensors and χ⁽²⁾ with their ground state (24 atoms, 12 k-points, 36-point k-mesh for the density and further k-points of its own for the field's response): 76 s on 16 vCPUs (Intel Xeon).", "r²SCAN DFPT Γ-point phonons, permittivity and Born charges with their ground state (24 atoms, 45 k-points, further k-points of its own for the field's response): 47 s on 16 vCPUs (Intel Xeon).", "Together these used 33 vCPU-minutes."]}}